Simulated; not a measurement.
{"formula": "Ba3Pd7B2", "space_group": "R-3m", "property": "plasma frequency and Fermi velocity", "method": {"name": "r²SCAN", "program": "The DFT code and BoltzTraP2 26.3.1", "known_error": "In our tests on 28 metals, its plasma frequencies missed the measured ones by 13% in the median and were mostly too high, most of all in the magnets Fe and FeSn, at 1.7 and 2.6 times the measured."}, "notes": ["BoltzTraP2 interpolated the bands from 1887 irreducible k-points. The sums over the Fermi surface are at 300 K, without spin–orbit coupling. The plasma frequency is Drude's, unscreened. All electrons are taken to have one mean free path λ, which isn't calculated. Correlations that make electrons heavier are left out."], "structure": {"cell": {"a": 5.705, "c": 23.929}, "sites": [["Ba", "3a", 0, 0, 0], ["Ba", "6c", 0, 0, 0.1433], ["Pd", "3b", 0, 0, 0.5], ["Pd", "18h", 0.1652, 0.8348, 0.3945], ["B", "6c", 0, 0, 0.331]], "relaxed_in": "r²SCAN", "starting_structure": "a calculated one, made by putting other elements into a structure from the Materials Project or the Crystallography Open Database and relaxing it with the learned potential PET-OMat"}, "values": {"plasma_frequency_eV": 2.49, "rms_fermi_velocity_1e5_m_per_s": 4.17, "resistivity_times_mean_free_path_1e-16_ohm_m2": 35.0, "lowest_plasma_frequency_eV": 2.19, "highest_plasma_frequency_eV": 2.99, "resistivity_times_mean_free_path_along_best_axis_1e-16_ohm_m2": 24.9, "resistivity_times_mean_free_path_along_worst_axis_1e-16_ohm_m2": 43.8}, "ground_state": {"method": "r²SCAN", "program": "dft", "energy_above_hull_meV_per_atom": 47, "magnetic_order": "none"}, "notes_on_the_results": {"notes": ["The plasma frequency is 2.19 eV in the ab plane and 2.99 along c, with a root mean square of 2.49. On their own k-mesh, these sums have 0.25 states per eV and atom at the Fermi level.", "The resistivity times λ is 43.8 × 10⁻¹⁶ Ω m² in the ab plane and 24.9 along c, with a harmonic mean of 35.0."]}, "run_times": {"this_property": ["r²SCAN single point with band energies (12 atoms, 196 k-points, bands at 40 k-points): 23 s on 4 vCPUs (AMD EPYC).", "r²SCAN single point with band energies, 7 runs (12 atoms, 196 k-points): from 16 s (bands at 133 k-points) to 39 s (bands at 944 k-points) on 16 vCPUs (AMD EPYC), summing to 3.2 min.", "BoltzTraP2, band interpolation and Boltzmann transport, 4 runs (12 atoms, 5 bands): from 3 s (40 irreducible k-points) to 20 s (1,887 irreducible k-points) on 4 vCPUs (AMD EPYC), summing to 33 s.", "Together these used 55 vCPU-minutes."]}}